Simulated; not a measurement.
{"formula": "Pb2Nb2O3(SeO3)4", "space_group": "C2/c", "property": "an insulator's quasiparticle gap, as photoemission measures it", "method": {"name": "a repeat of G₀W₀, starting from the crystal as relaxed in r²SCAN", "program": "VASP 6.6.1", "settings": {"start": "r²SCAN"}, "as_run": ["G₀W₀ was repeated only on a coarser k-mesh and with the smaller bases, with no estimate of the repeat's own error. The corrections for finer meshes and for the largest basis are our DFT code's in both results, and are unchecked."], "by_quantity": ["band gap, least direct gap: G₀W₀ from r²SCAN"], "the_first_calculation_in_general": "One step of many-body perturbation theory corrects a starting functional's band edges for screened exchange and correlation. Excitons, phonons and spin–orbit coupling, which usually lower absorption edges, are left out. Started from r²SCAN it averaged 0.1 eV above 24 simple solids' measured gaps, and started from HSE06 0.3, scattering by 0.2. From r²SCAN, shallow filled d levels left gaps too narrow, by 1.4 eV in CuCl and 0.5 in ZnO, probably partly because our basis is incomplete. Our DFT code calculates the quasiparticle levels. Our own scripts extrapolate them in plane waves and k-points, interpolate the corrections onto the crystal's denser bands, and for heavy atoms may estimate spin–orbit coupling from its effect in r²SCAN."}, "notes": ["VASP repeated G₀W₀ from r²SCAN on the ground state's structure, with its own PAW files, on 1 k-point. A band edge lies off that mesh, so the two codes are taken to differ there as they do on it. VASP also repeated the runs that extrapolate the basis, up to a cutoff of 165 eV in the screening, on a coarse mesh. The corrections for finer meshes and higher cutoffs are our DFT code's."], "caution": "Some of these results are doubtful; see the notes after them.", "values": {"band_gap_by_G₀W₀_from_r²SCAN_in_eV": 4.6, "least_direct_gap_by_G₀W₀_from_r²SCAN_in_eV": 4.64, "excess_of_the_least_direct_gap_over_the_band_gap_by_G₀W₀_from_r²SCAN_in_eV": 0.04}, "structure": {"cell": {"a": 26.686, "b": 7.062, "c": 7.706, "beta": 94.37}, "sites": [["Pb", "8f", 0.2033, 0.1111, 0.3125], ["Nb", "8f", 0.071, 0.492, 0.2385], ["Se", "8f", 0.0797, 0.0754, 0.5147], ["Se", "8f", 0.1888, 0.3911, 0.9384], ["O", "4e", 0, 0.4974, 0.25], ["O", "8f", 0.0747, 0.2286, 0.6891], ["O", "8f", 0.0754, 0.2236, 0.3363], ["O", "8f", 0.0753, 0.4259, 0.0149], ["O", "8f", 0.1407, 0.0221, 0.5307], ["O", "8f", 0.1485, 0.4957, 0.2866], ["O", "8f", 0.217, 0.2343, 0.813], ["O", "8f", 0.2339, 0.4373, 0.4515]], "relaxed_in": "r²SCAN", "starting_structure": "a measured one from the Crystallography Open Database"}, "notes_on_the_results": {"notes": ["Band gap by G₀W₀: 4.60 eV with VASP's runs in place of those of our DFT code, against 4.62 from our DFT code alone. The least direct gap is 4.64 eV, against 4.65.", "G₀W₀ was repeated only on a coarser k-mesh and with the smaller bases, with no estimate of the repeat's own error. The corrections for finer meshes and for the largest basis are our DFT code's in both results, and are unchecked."]}, "run_times": {"this_calculation": ["VASP, G₀W₀@r²SCAN quasiparticle energies with their ground state, 3 runs (46 atoms, 1 k-point): from 17 min (1,920 bands, 100 eV screening cutoff) to 38 min (3,720 bands, 165 eV screening cutoff) on 60 vCPUs, summing to 77 min."]}}